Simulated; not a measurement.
{"formula": "Al2GeTe", "space_group": "I-42d", "property": "large polarons", "method": {"name": "r²SCAN+rVV10, by Fröhlich's model and Feynman's solution of it, from the band masses, the Born charges and the vibrations at Γ, with the response to a field in r²SCAN", "program": "dft", "known_error": "In our tests on six simple semiconductors and halides, the electrons' coupling lay within 20% of the value that follows from measurements in five (listed by Devreese, arXiv:cond-mat/0004497) and was half of it in CuCl (whose measured phonon we took from memory), and holes, edges of d or f bands and compounds of Pb, Bi or Po weren't tested."}, "notes": ["Spin–orbit coupling is left out. Where an edge is made of the levels of Te, other than s levels, it can change that carrier's mass severalfold, and the other values change with the mass.", "Masses are in electron masses, at the polar phonons' energy from each band edge, and α is the Fröhlich coupling. The model leaves out short-range forces, which can trap a carrier whatever its α.", "Here k is in the reciprocal vectors of the cell that is given.", "The remaining notes are on the crystal's structure and ground state.", "The gap in r²SCAN+rVV10 is typically 20 to 30% too narrow, by our tests.", "With spin–orbit coupling a gap in r²SCAN+rVV10 is usually too narrow, so it needn't be nearer the real one than the gap without."], "caution": "Some of these results are doubtful; see the notes after them.", "values": {"electron_frohlich_coupling": null, "electron_polaron_binding_meV": null, "electron_polaron_mass_m_e": null, "hole_frohlich_coupling": 0.248, "hole_polaron_binding_meV": 9.1, "hole_polaron_mass_m_e": 0.39, "mean_longitudinal_polar_phonon_meV": 37}, "structure": {"cell": {"a": 5.963, "c": 11.924}, "sites": [["Al", "8d", 0.207, 0.25, 0.125], ["Ge", "4a", 0, 0, 0], ["Te", "4b", 0, 0, 0.5]], "relaxed_in": "r²SCAN+rVV10", "starting_structure": "a calculated one from the Alexandria database"}, "ground_state": {"method": "r²SCAN+rVV10", "program": "dft", "energy_above_hull_meV_per_atom": 0, "magnetic_order": "none"}, "notes_on_the_results": {"notes": ["ε∞ is 10.04 and ε₀ is 12.3, and 1/ε∞ − 1/ε₀, as a mean over directions, is 0.0185. The longitudinal polar modes that screen most lie between 28 and 49 meV.", "Electrons, at Γ: the conductivity mass is 0.34, and α uses ⟨√m⟩² = 0.39. Summed over the polar modes, α is 0.22, and with a mean phonon of 37 meV the length √(ħ/2mω) is 16.3 Å. The polaron is bound by 8.2 meV, and its mass is 0.36. With the band's anisotropy, the coupling adds to the polaron's mass, to first order, as α = 0.27 would in a round band. By direction and band, the masses run from about 0.23 to 1.8 or more, so one mass stands for them only roughly. None of these numbers for the electrons counts as a value, since in r²SCAN+rVV10 another valley at a point near k = (0, 0, 0.96), or a flat stretch of the band, lies within 0.05 eV of their edge, and the model leaves that out.", "Holes, at Γ: the conductivity mass is 0.37, and α uses ⟨√m⟩² = 0.47, over 2 bands. Summed over the polar modes, α is 0.25, and with a mean phonon of 37 meV the length √(ħ/2mω) is 14.8 Å. The polaron is bound by 9.1 meV, and its mass is 0.39. With the band's anisotropy, the coupling adds to the polaron's mass, to first order, as α = 0.38 would in a round band. By direction and band, the masses run from about 0.097 to 8.0 or more, so one mass stands for them only roughly.", "Each band within 0.12 eV of an edge is calculated out to 0.4 Å⁻¹ from it, and interpolated smoothly between the calculated directions. The conductivity mass is from the carriers' mean squared speed in those bands, by Boltzmann's weights. Their kT is set to two fifths of the phonons' energy, so that a parabolic band's current would be carried at that energy.", "For the coupling and the range of masses, a band is taken as a parabola in each direction, which understates α and the polaron's mass where it flattens further out. Where it doesn't reach the phonons' energy, the parabola is fitted where it comes nearest to that, and is rough. In the coupling, a split-off band counts by its Boltzmann factor at 300 K, or is left out if it's over 0.04 eV away and flat in some direction. A polaron's mass is the conductivity mass times the factor that Feynman's whole solution gives for the ellipsoid that best fits its band.", "With so narrow a calculated gap, ε∞ and a light band's mass can be far off, and the polarons' values with them."]}, "run_times": {"this_property": ["r²SCAN+rVV10 finite-difference Γ-point phonons with their ground state (8 atoms, 147 k-points): 5 s on one H100 GPU.", "r²SCAN DFPT permittivity and Born charges with their ground state (8 atoms, 147 k-points, further k-points of its own for the field's response): 36 s on 4 vCPUs (AMD EPYC 9R45).", "r²SCAN+rVV10 single point with band energies, 4 runs (8 atoms, 75 k-points): from 10 s (bands at 14 k-points) to 31 s (bands at 169 k-points) on 4 vCPUs, summing to 68 s.", "Together these used 6.9 vCPU-minutes and 5 s of an H100."]}}